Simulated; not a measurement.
{"formula": "Cd3BeS4", "space_group": "I-42m", "property": "point defect", "of": {"defect": "Cd vacancy", "site": ["Cd", "2a", 0, 0, 0]}, "method": {"name": "HSE06 supercell at one k-point, with the atoms held where r²SCAN left them after a search in PBEsol, and corrected for its size", "program": "VASP 6.6.1, with our DFT code for the band gap and the permittivities, and pydefect 0.10.1 for the correction", "known_error": "This sort of defect wasn't checked systematically, but donors' levels deeper than 0.1 eV were 0.3 eV from measured ones on average, and anion vacancies' 0.5 eV; it binds localised holes less deeply than our study in r²SCAN, by up to 2 eV in the widest gaps."}, "notes": ["At a charge of 0 or above, the vacancy's holes can bond the anions around it in many ways. So further starting structures brought those anions together, or moved one towards the empty site. The most promising new structures, if any, were also relaxed in r²SCAN, and count where it finds them clearly lower. A still lower one isn't ruled out.", "The remaining notes are on the crystal's structure and ground state.", "The gap in r²SCAN is typically 20 to 30% too narrow, by our tests."], "caution": "Some of these results are doubtful; see the notes after them.", "structure": {"cell": {"a": 5.634, "c": 11.119}, "sites": [["Cd", "2a", 0, 0, 0], ["Cd", "4d", 0, 0.5, 0.25], ["Be", "2b", 0, 0, 0.5], ["S", "8i", 0.2186, 0.2186, 0.3887]], "relaxed_in": "r²SCAN", "starting_structure": "a calculated one from the Alexandria database"}, "values": {"host_band_gap_eV": 2.71, "stable_charges": null, "transition_levels": [{"charges": "+4/+2", "above_valence_band_eV": null, "below_conduction_band_eV": null}, {"charges": "+2/-1", "above_valence_band_eV": 0.95, "below_conduction_band_eV": 1.75}, {"charges": "-1/-2", "above_valence_band_eV": 1.0, "below_conduction_band_eV": 1.71}]}, "ground_state": {"method": "r²SCAN", "program": "our DFT code", "energy_above_hull_meV_per_atom": 32, "magnetic_order": "none"}, "notes_on_the_results": {"notes": ["Charges from +4 to −2 were calculated, in a supercell of 48 atoms whose images lie 10.5 Å apart. There, at one mean-value k-point, away from Γ, VASP relaxed 31 defect structures with PBEsol, and then, with r²SCAN, the best at each charge that the defect held. A relaxation stops, often at its first step in the second functional, once it is predicted to gain under 4 meV more in the first or 8 meV in the second, and that gain is counted. One that runs out of steps may have up to 50 meV left. The size correction (after Kumagai and Oba) uses a static permittivity of 8.9 to 9.2 by axis. Of two sites it is on the one that is lowest at a charge of −2, by 0.15 eV in PBEsol. Its other charges were started only there, and on another site its levels may differ.", "VASP then ran HSE06 on seven of the defect's structures and on the perfect cell, with the atoms held. Those are the states that were stable in r²SCAN or might become so, and the hybrid hasn't tested any other charge. The valence-band top is the perfect cell's highest level, moved by r²SCAN's step from its k-point to the true top, and the gap of 2.7 eV is HSE06's by our DFT code.", "As the Fermi level rises through the gap, the defect's charge seems to go from +4 to +2, then −1, then −2. (+4/+2) isn't settled: at a charge of +3, no state was found that holds its electron, but with a calculated band mass of 0.21 free-electron masses that would be bound too tightly for a hydrogen-like model. Whatever that state's energy, the charges +4 and +2 cross 0.13 eV above the valence-band top and 2.58 eV below the conduction-band bottom. The charge of +2 may not be stable at all, since the state at a charge of +3 may lie lower. (+2/−1) lies 0.95 eV above the valence-band top and 1.75 eV below the conduction-band bottom. It takes more than one electron at once (negative U), and there the charge +1 lies 0.32 eV higher and 0 lies 0.09 eV higher. (−1/−2) lies 1.00 eV above the valence-band top and 1.71 eV below the conduction-band bottom.", "Counting from the valence-band top, the study from r²SCAN's energies, in the same gap, has (+2/−1) unsettled at 0.77 eV; (−1/−2) at 1.33 eV. That study's energy at a charge of −1 isn't plain r²SCAN's, whose self-interaction tends to spread a carrier. The trapped hole's energy is taken from its orbital, as calculated in the same structure without that carrier.", "At a charge of −2, its 4 nearest S (at first 2.56 Å away) move about 0.05 Å inwards. At a charge of −1, with one unpaired electron and 67% of the atoms' spin on one S, its 4 nearest S (at first 2.56 Å away) move by up to 0.3 Å outwards and 0.1 Å inwards. At a charge of +2, one S atom nearby moves 3.2 Å, into the empty site, and then has 3 S at 2.10 to 2.53 Å. At a charge of +4, one S atom nearby moves 2.2 Å, into the empty site, and then has 2 S at 1.98 to 2.12 Å, while one other S atom moves 2.0 Å towards the site, and 4 atoms have between them formed 3 S–S bonds of 1.98 to 2.13 Å.", "With self-interaction taken out, the study in r²SCAN traps a hole 1.33 eV from the valence-band top, at a charge of −1. Methods can differ by half an eV or more on such a carrier, even on one structure.", "At a charge of +2 it has in effect become S on Cd's site beside a vacancy of S. No barrier to that change was calculated, so a plain vacancy may persist, with other levels. Only the nearest neighbours are listed, so longer bonds may be left out.", "HSE06 often makes so wide a gap too narrow, by a few tenths of an eV or, in the widest, by over 2 eV, so levels may lie further from one edge or both than is given, and one just inside the true gap may be missed."]}, "run_times": {"this_property": ["Our DFT code, r²SCAN single point (8 atoms, 75 k-points): 5 s on 4 vCPUs (AMD EPYC 9R45).", "Our DFT code, HSE06 single point with band energies (8 atoms, 75 k-points, bands at 2 k-points): 43 s on 16 vCPUs (Intel Xeon).", "Our DFT code, r²SCAN single point with band energies (8 atoms, 5×5×5 k-mesh, bands at 4 k-points): 8 s on 4 vCPUs (Intel Xeon Platinum 8175M).", "Our DFT code, r²SCAN DFPT Γ-point phonons, permittivity and Born charges with their ground state (8 atoms, 5×5×5 k-mesh, further k-points of its own for the field's response): 28 s on 16 vCPUs (AMD EPYC).", "pydefect, finite-size charge corrections, 44 runs: 2 to 4 s each on 4 vCPUs, summing to 1.9 min.", "Its runs, timed or not, include those on the perfect crystal, and the semilocal search for the defect's structures."]}}